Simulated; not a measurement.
{"formula": "Sc4Cr2In3C3", "space_group": "C2/c", "property": "relaxed structure and formation energy", "method": {"name": "r²SCAN", "program": "dft", "known_error": "On magnetic metals in our tests, it missed measured formation enthalpies by 0.08 eV per atom and volumes by 2% on average. Its competing phases and elements may have used any of our builds. Put on one zero, their energies agreed within 0.13 meV per atom in nine of ten, but about one magnetic run in fifty ended in another state."}, "notes": ["A learned potential took the relaxation's first steps, and DFT finished it. No distortion of lower symmetry was looked for, except any that an order of spins or orbitals brings, so the crystal may be unstable against one.", "The hull is built from a list of measured and predicted phases of these elements, in the same method. Most of those were relaxed by a learned potential and then loosely by DFT, which in a few left the potential's cell as it was.", "In our tests the cohesive energies of 22 transition metals missed by 0.4 eV per atom on average, and a compound carries its elements' errors in proportion.", "The states at the Fermi level are averaged over about 0.1 eV.", "A label such as Sc1 counts that element's sites, in the structure's order.", "Our list of phases has no other structure of this formula, so none was compared.", "r²SCAN puts the magnetic metals Cr, Fe and Co too low in energy beside many of their compounds, so one that has been made can seem unstable, most of all where that element is among its competing phases. In our tests, the formation energies of CoSb, Co₂P, Zr₂Co, HfCo₂, FeGe, FeSi and Cr₃Si lay about 0.1 to 0.2 eV per atom above measured ones, but those of Pt's alloys with Cr or Fe (CrPt₃, FePt, FePt₃ and Fe₃Pt) lay about as far below.", "r²SCAN can give a metal moments that are too large, or that the real one lacks, and can choose the wrong order."], "structure": {"cell": {"a": 9.676, "b": 5.592, "c": 14.965, "beta": 102.61}, "sites": [["Sc", "8f", 0.1119, 0.0769, 0.0836], ["Sc", "8f", 0.2187, 0.086, 0.4164], ["Cr", "8f", 0.0634, 0.4132, 0.9317], ["In", "4e", 0, 0.8887, 0.25], ["In", "8f", 0.1531, 0.4293, 0.2483], ["C", "4c", 0.25, 0.25, 0], ["C", "8f", 0.0787, 0.264, 0.5]], "relaxed_in": "r²SCAN", "before_relaxation": {"source": "a calculated one from the Open Quantum Materials Database", "space_group": "C2/c", "cell": {"a": 9.608, "b": 5.593, "c": 14.745, "beta": 102.66}, "sites": [["Sc", "8f", 0.1125, 0.0727, 0.0859], ["Sc", "8f", 0.2162, 0.0884, 0.414], ["Cr", "8f", 0.0678, 0.4116, 0.9369], ["In", "4e", 0, 0.8846, 0.25], ["In", "8f", 0.1529, 0.4285, 0.2482], ["C", "4c", 0.25, 0.25, 0], ["C", "8f", 0.0755, 0.273, 0.4999]]}}, "values": {"formation_energy_eV_per_atom": -0.456, "energy_above_hull_meV_per_atom": 38, "cohesive_energy_eV_per_atom": 4.88, "band_gap_eV": 0.0, "states_at_fermi_level_per_eV_per_atom": 0.32, "unenhanced_sommerfeld_coefficient_mJ_per_K2_per_mol_of_atoms": 0.74, "density_g_per_cm3": 5.58, "volume_Å3_per_atom": 16.46, "magnetic_order": "antiferromagnetic", "kind_of_order_is_decided_in_this_method": true, "net_moment_μB_per_formula_unit": 0.0, "dimensions_of_bonding": 3, "is_polar": false, "nearest_neighbours_Å": {"Cr–C": 2.06, "Sc–C": 2.24, "In–In": 2.97}, "neighbours": {"Sc1 and Sc2": "3 C at 2.24 to 2.27 Å, 4 Cr at 2.91 to 3.30 Å, 5 Sc at 3.05 to 3.28 Å and 3 In at 3.10 to 3.12 Å", "Cr": "3 C (2 at 2.06 and 1 at 2.08 Å), 1 Cr at 2.78 Å, 8 Sc at 2.91 to 3.30 Å and 3 In (1 at 3.14, 1 at 3.15 and 1 at 3.18 Å)", "In1 and In2": "6 In (2 at 2.97 and 4 at 3.36 to 3.37 Å), 4 Sc at 3.10 to 3.12 Å and 2 Cr at 3.14 to 3.18 Å [anticuboctahedron]", "C1": "2 Cr at 2.08 Å and 4 Sc at 2.24 Å [CCr₂Sc₄ octahedron, angles 84 to 96°]", "C2": "2 Cr at 2.06 Å and 4 Sc (2 at 2.25, 1 at 2.26 and 1 at 2.27 Å) [CCr₂Sc₄ octahedron, angles 85 to 100°]"}, "lowest_mixture_of_other_formulas": [{"formula": "Sc2Cr2C3", "space_group": "C2/m", "share_of_atoms": 0.486, "formation_energy_eV_per_atom": -0.442, "structure_is_by_analogy": true}, {"formula": "ScIn3", "space_group": "Pm-3m", "share_of_atoms": 0.278, "formation_energy_eV_per_atom": -0.396, "structure_is_from": "the Materials Project"}, {"formula": "Sc3InC", "space_group": "Pm-3m", "share_of_atoms": 0.208, "formation_energy_eV_per_atom": -0.812, "structure_is_from": "the Materials Project"}, {"formula": "Cr", "share_of_atoms": 0.028}], "energy_above_that_mixture_meV_per_atom": 38}, "notes_on_the_results": {"notes": ["Through its 3 C, each Sc shares edges with 2 Sc and 1 Cr, and corners with 5 Sc (Sc–C–Sc 90 to 180°) and 4 Cr. Through its 3 C, Cr shares edges with 2 Sc and 1 Cr, and corners with 8 Sc and 1 Cr (Cr–C–Cr 180°). That count leaves out In.", "The formation energy is relative to hcp Sc (ferromagnetic in r²SCAN, unlike the real metal; the moments lower that metal by about 40 meV per Sc atom), antiferromagnetic bcc Cr, tetragonal In and graphite."]}, "run_times": {"relaxation_and_ground_state": ["The learned potential PET-OMat, first guess at the structure, which DFT may not use (24 atoms): 8 s on 4 vCPUs (AMD EPYC).", "r²SCAN single point (24 atoms, 24 k-points, spin-polarised): 24 s on 4 vCPUs (Intel Xeon).", "r²SCAN single point, 19 runs: from 11 s (24 atoms, 96 k-points, light settings) to 2.9 min (24 atoms, 243 k-points, spin-polarised) on 16 vCPUs, summing to 17 min.", "r²SCAN relaxation, 4 runs (24 atoms): from 33 s (96 k-points, spin-polarised, 6 steps) to 78 s (243 k-points, spin-polarised, 3 steps) on 16 vCPUs, summing to 3.4 min.", "r²SCAN single point with band energies (24 atoms, 243 k-points, bands at 164 k-points, spin-polarised): 2.7 min on 16 vCPUs (Intel Xeon).", "Together these used 6.1 vCPU-hours."]}}